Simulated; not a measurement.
{"formula": "CaCuO2", "space_group": "Cmmm", "property": "barrier to an atom's migration", "of": {"atom": "Ca", "mechanism": "interstitial", "path": "the easiest"}, "method": {"name": "a search for hops in the learned potential PET-OMat, which gave no path to be calculated in r²SCAN", "program": "UPET 0.3.1 and ASE 3.30", "known_error": "For self-interstitials in our tests, plain r²SCAN was within 0.06 eV of the measured barrier in four pure metals, and 0.8 eV above it in platinum."}, "notes": ["The search ran in the learned potential PET-OMat, in a supercell of 64 atoms that repeats every 9.1 Å, with the crystal's lattice held. The interstitial and its saddles were then relaxed again in a cell of 256 atoms (15.5 Å), whose energies are given.", "Within one search, any second potential only recalculates the energies, with no atom moved, and its figures aren't given here.", "The remaining notes are on the crystal's structure and ground state.", "Without a U, r²SCAN can turn an insulating oxide or halide with moments into a metal.", "r²SCAN can give a metal moments that are too large, or that the real one lacks, and can choose the wrong order."], "caution": "The crystal's structure or ground state is in some doubt; see the notes after the results.", "structure": {"cell": {"a": 6.677, "b": 9.257, "c": 3.106}, "sites": [["Ca", "4e", 0.25, 0.25, 0], ["Cu", "2c", 0.5, 0, 0.5], ["Cu", "2d", 0, 0, 0.5], ["O", "4g", 0.1856, 0, 0], ["O", "4j", 0, 0.2992, 0.5]], "relaxed_in": "r²SCAN", "starting_structure": "a calculated one from the Materials Project"}, "values": {"barrier_eV": null}, "ground_state": {"method": "r²SCAN", "program": "dft", "energy_above_hull_meV_per_atom": 102, "magnetic_order": "antiferromagnetic"}, "notes_on_the_results": {"notes": ["No barrier is given, since in the learned potential PET-OMat the extra Ca takes a site of Cu and pushes that atom out, which would then move on in its place.", "The interstitial can rest in several forms. Form A is at (0.50, 0.50, 0.50), with 6 O at 2.20 to 2.43 Å, 5 Cu at 3.15 to 3.50 Å and 8 Ca at 3.26 to 3.39 Å (2 atoms of Cu have moved up to 3.4 Å). Form B, which is 1.64 eV higher, is at (0.21, 0.00, 0.50), with 6 O at 2.21 to 2.56 Å and 2 Cu at 2.56 to 2.62 Å (1 atom of Cu has moved 1.2 Å). Form C, which is 2.31 eV higher, is at (0.50, 0.00, 0.00), with 6 O at 2.26 to 2.34 Å and 2 Cu at 2.63 Å (2 atoms of Cu have moved up to 1.1 Å).", "Energies are counted from the interstitial's lowest form. The interstitial's lowest hops are one from form B to form B, in which 2 atoms move together, by 2.77 and 2.77 Å, with its saddle at 2.08 eV; one from form B to form C, of 2.44 Å in the ac plane, at 2.37 eV; one from form B to form B, in which 2 atoms move together, by 2.82 and 2.77 Å, at 2.39 eV; one from form B to form C, in which 2 atoms move together, by 2.86 and 2.77 Å, at 2.52 eV; one from form C to form C, in which 2 atoms move together, by 2.86 and 2.85 Å, at 2.58 eV. Of 36 candidate hops, 10 were followed to a saddle, and 1 of those proved to be several hops in a row. The search dropped 2 of the 36 beforehand, for lying over about 5 eV halfway or for sliding to another resting place.", "As the potential relaxes them, without DFT, the hops that it followed to a saddle cross the crystal in the bc plane at 2.08 eV, which fails a check and may be far off. That figure doesn't count as a value. Halfway along, and roughly relaxed by the potential in the smaller cell, one hop whose saddle wasn't reached lies at 0.85 eV (though its saddle is probably over 1.02). The search broke down there, so that is no result. Every barrier, place, length and energy here, but the perfect crystal's, comes from structures that the learned potential relaxed and DFT didn't.", "The remaining notes are on the crystal's structure and ground state.", "Another structure of this formula, one from the Materials Project in space group P4/mmm, lies 94 meV per atom below the crystal."]}, "run_times": {"this_property": ["The learned potential PET-OMat, relaxations and nudged elastic bands for an interstitial's hops, then single points of the smaller cell in MACE-MPA-0 (65 atoms, at least 10 paths, minima and saddles relaxed again with 257 atoms): 4.0 h on 16 vCPUs (Intel Xeon)."]}}